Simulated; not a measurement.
{"formula": "K3CdPu2O9", "space_group": "Cm", "property": "orbital make-up of the electronic states", "method": {"name": "r²SCAN+U (U = 1 eV on Pu), with Löwdin's projections of the states", "program": "dft", "known_error": "We haven't tested it with a U on an f shell, and without a U another choice of orbitals often changes a share by 10 to 60% of itself, and typically moves a centre by 0.1 eV, or by 0.3 for an early metal's d and 0.7 for a metal's p."}, "notes": ["The DFT code projects the states on free atoms' orbitals, made orthogonal by Löwdin's method, and our own script averages over energy, so counts and shares are approximate.", "A shell's centre is the mean energy of the middle 80% of its filled states, over all its element's atoms, and its marks are the means around their 10% and 90% points. Its count includes its share of the bonds, so a formally empty shell has one too.", "What a shell has below the lowest energy that is counted, as in the 2s bands of N, O and F, is left out, so its count can be short.", "In our tests against measurement (in arXiv:1505.05245 and arXiv:2007.11150), r²SCAN put the d states of Zn and Cd 1.6 to 3.2 eV too high.", "Energies are from the valence-band top, and states are counted down to −12 eV, or −17 for K 3p and Cd 4d. A shell may have gaps between its marks, so its centre is a mean and needn't be a level. Weight in a distant band can pull a mark far out, and the centre too.", "The U lowers the filled states of the shell that it acts on and raises the empty ones, so these figures depend on its size.", "In reality the 5f states of Pu are much changed by spin–orbit coupling and by correlation, which are left out, so their figures are only a rough guide.", "The shares of the highest filled and the lowest empty state are means over any states that are degenerate with them. Those within 0.3 eV can differ, since a flatter band nearby can outweigh that state.", "The rest of the states lies in shells that aren't named, such as most elements' outer s, or in no orbital, as between the atoms. Most metals' empty p shells aren't projected on, so their neighbours' counts and shares take in part of that weight.", "The d shell of Pu is wide enough to take in part of the neighbours' states, so its weight in the filled states can be too high.", "The remaining notes are on the crystal's structure and ground state.", "With spin–orbit coupling a gap in r²SCAN+U is usually too narrow, so it needn't be nearer the real one than the gap without.", "r²SCAN+U can choose the wrong magnetic order, or give one to a crystal that really has none.", "With a U, an order of the f orbitals can distort a crystal far more than it really does."], "caution": "The crystal's structure or ground state is in some doubt; see the notes after the results.", "values": {"filled_shells": {"K 3p": {"electrons_per_atom": 6.0, "centre_eV": -12.2, "lower_mark_eV": -12.3, "upper_mark_eV": -12.1}, "Cd 4d": {"electrons_per_atom": 9.9, "centre_eV": -6.97, "lower_mark_eV": -7.2, "upper_mark_eV": -5.5}, "Pu 6d": {"electrons_per_atom": 1.6, "centre_eV": -3.63, "lower_mark_eV": -4.4, "upper_mark_eV": -2.6}, "Pu 5f": {"electrons_per_atom": 4.7, "centre_eV": -2.42, "lower_mark_eV": -3.7, "upper_mark_eV": -0.9}, "O 2p": {"electrons_per_atom": 4.6, "centre_eV": -2.57, "lower_mark_eV": -4.3, "upper_mark_eV": -1.0}}, "shares_within_0.3_eV_of_the_valence_band_top_percent": {"Pu 5f": 48, "O 2p": 47, "Pu 6d": 2, "the rest": 3}, "shares_within_0.3_eV_of_the_conduction_band_bottom_percent": {"Pu 5f": 77, "O 2p": 17, "Pu 6d": 2, "the rest": 4}, "shares_of_the_highest_filled_state_percent": {"O 2p": 52, "Pu 5f": 44, "Pu 6d": 1, "the rest": 3}, "shares_of_the_lowest_empty_state_percent": {"Pu 5f": 73, "O 2p": 13, "Pu 6d": 2, "the rest": 12}, "other_spins_edge_below_the_valence_band_top_eV": 0.59, "other_spins_edge_above_the_conduction_band_bottom_eV": 0.23, "top_and_bottom_have_opposite_spins": false}, "structure": {"cell": {"a": 10.375, "b": 5.955, "c": 7.349, "beta": 90.14}, "sites": [["K", "2a", 0, 0, 0], ["K", "2a", 0.3318, 0, 0.3106], ["K", "2a", 0.6661, 0, 0.652], ["Cd", "2a", 0.666, 0, 0.1558], ["Pu", "2a", 0.3327, 0, 0.8209], ["Pu", "2a", 0.9989, 0, 0.4861], ["O", "2a", 0.1737, 0, 0.6589], ["O", "2a", 0.4859, 0, 0.9735], ["O", "2a", 0.8417, 0, 0.3366], ["O", "4b", 0.0793, 0.2349, 0.3352], ["O", "4b", 0.2548, 0.2333, 0.972], ["O", "4b", 0.4154, 0.2463, 0.6597]], "relaxed_in": "r²SCAN+U (U = 1 eV on Pu)", "starting_structure": "a calculated one from the Alexandria database"}, "ground_state": {"method": "r²SCAN+U", "program": "dft", "energy_above_hull_meV_per_atom": 59, "magnetic_order": "ferrimagnetic"}, "notes_on_the_results": {"notes": ["The highest energy at which K 3p holds most of the states is −12.09 eV, and the next band begins 4.85 eV above that.", "The remaining notes are on the crystal's structure and ground state.", "The crystal's structure is within 0.1 Å of space group P-3m1.", "The crystal's relaxation began in space group P-3m1 with 15 atoms in the primitive cell, and didn't keep that symmetry.", "The ground state's moments on plutonium are the spins alone, without the orbital moments that spin–orbit coupling brings. The real moments on plutonium, and their order, may be quite different, or they may vanish.", "The electrons with a U may settle in several states, and this is the lowest that a search found in this cell."]}, "run_times": {"this_property": ["r²SCAN+U single point with density of states (15 atoms, 144 k-points, 968-point k-mesh for the density of states, spin-polarised): 2.9 min on 16 vCPUs (AMD EPYC)."]}}